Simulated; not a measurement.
{"formula": "C24H32N10O10Zn", "space_group": "P-1", "property": "relaxed structure and formation energy", "method": {"name": "r²SCAN+rVV10", "program": "dft", "known_error": "On molecular and organic crystals with hydrogen in our tests, none with a Hubbard U, it put 14 formation energies 0.1 eV per atom below their measured enthalpies, and made volumes 5% too small, on average. Its competing phases and elements may have used any of our builds. Put on one zero, their energies agreed within 0.13 meV per atom in nine of ten, but about one magnetic run in fifty ended in another state."}, "notes": ["The hull is built from a list of measured and predicted phases of these elements, in the same method. Most of those were relaxed by a learned potential and then loosely by DFT, which in a few left the potential's cell as it was.", "The formation energy leaves out zero-point energy, which matters with so much hydrogen, and in our tests those of compounds rich in N–H bonds lay 0.06 to 0.19 eV per atom below their measured enthalpies.", "The cohesive energy is relative to free atoms, and not to free molecules.", "An organic compound can lie far above the hull and still keep, since its bonds change only over high barriers.", "The groups are judged by their atoms' distances, and leave out bonds to metals.", "A label such as C1 counts that element's sites, in the structure's order.", "The formation energy is relative to hcp Zn, graphite, O₂ molecules, N₂ molecules and H₂ molecules.", "Our list of phases has no other structure of this formula, so none was compared.", "In a crystal of molecules, the gap in r²SCAN+rVV10 was typically 35 to 45% narrower than by G₀W₀ in our tests."], "structure": {"cell": {"a": 8.664, "b": 9.215, "c": 9.719, "alpha": 104.62, "beta": 100.4, "gamma": 107.32}, "sites": [["Zn", "1a", 0, 0, 0], ["C", "2i", 0.0634, 0.5152, 0.3496], ["C", "2i", 0.1191, 0.5802, 0.731], ["C", "2i", 0.1394, 0.6751, 0.3602], ["C", "2i", 0.1598, 0.4447, 0.4202], ["C", "2i", 0.2006, 0.3857, 0.0618], ["C", "2i", 0.2886, 0.8394, 0.0999], ["C", "2i", 0.3084, 0.7553, 0.437], ["C", "2i", 0.3265, 0.5346, 0.4957], ["C", "2i", 0.3356, 0.2342, 0.1098], ["C", "2i", 0.3586, 0.0894, 0.1196], ["C", "2i", 0.3685, 0.4785, 0.1093], ["C", "2i", 0.4603, 0.9085, 0.158], ["O", "2i", 0.0287, 0.9536, 0.7763], ["O", "2i", 0.1737, 0.7264, 0.7406], ["O", "2i", 0.2063, 0.5086, 0.7828], ["O", "2i", 0.2298, 0.2054, 0.7242], ["O", "2i", 0.2668, 0.1127, 0.45], ["N", "2i", 0.1809, 0.2334, 0.0629], ["N", "2i", 0.2257, 0.9532, 0.0762], ["N", "2i", 0.402, 0.6869, 0.503], ["N", "2i", 0.4524, 0.3805, 0.1394], ["N", "2i", 0.4979, 0.9328, 0.8307], ["H", "2i", 0.079, 0.8702, 0.7587], ["H", "2i", 0.0696, 0.7373, 0.3101], ["H", "2i", 0.1037, 0.0487, 0.7594], ["H", "2i", 0.1051, 0.3227, 0.4196], ["H", "2i", 0.0947, 0.4187, 0.0261], ["H", "2i", 0.1778, 0.0961, 0.3639], ["H", "2i", 0.2082, 0.3058, 0.7431], ["H", "2i", 0.2361, 0.1748, 0.6207], ["H", "2i", 0.2089, 0.7158, 0.0734], ["H", "2i", 0.3735, 0.1861, 0.4455], ["H", "2i", 0.3699, 0.8799, 0.4458], ["H", "2i", 0.402, 0.4822, 0.554], ["H", "2i", 0.3765, 0.8467, 0.795], ["H", "2i", 0.4359, 0.6023, 0.1236], ["H", "2i", 0.4167, 0.5872, 0.8302], ["H", "2i", 0.4447, 0.1392, 0.8083]], "relaxed_in": "r²SCAN+rVV10", "before_relaxation": {"source": "a measured one from the Crystallography Open Database", "space_group": "P-1", "cell": {"a": 8.757, "b": 9.427, "c": 10.313, "alpha": 104.91, "beta": 101.03, "gamma": 107.87}, "sites": [["Zn", "1a", 0, 0, 0], ["C", "2i", 0.0636, 0.5249, 0.3492], ["C", "2i", 0.1196, 0.5735, 0.7308], ["C", "2i", 0.137, 0.6797, 0.357], ["C", "2i", 0.1609, 0.4618, 0.4195], ["C", "2i", 0.2025, 0.3843, 0.0607], ["C", "2i", 0.2891, 0.8523, 0.1012], ["C", "2i", 0.3055, 0.7632, 0.4314], ["C", "2i", 0.3266, 0.5545, 0.493], ["C", "2i", 0.3358, 0.2378, 0.106], ["C", "2i", 0.359, 0.0955, 0.1171], ["C", "2i", 0.3672, 0.4765, 0.1091], ["C", "2i", 0.4588, 0.9209, 0.1564], ["O", "2i", 0.0317, 0.9486, 0.7868], ["O", "2i", 0.1712, 0.7178, 0.7456], ["O", "2i", 0.2076, 0.5042, 0.7759], ["O", "2i", 0.2319, 0.199, 0.719], ["O", "2i", 0.25, 0.1222, 0.4423], ["N", "2i", 0.1819, 0.2337, 0.0593], ["N", "2i", 0.2265, 0.9625, 0.0765], ["N", "2i", 0.401, 0.7032, 0.4989], ["N", "2i", 0.4518, 0.3828, 0.1378], ["N", "2i", 0.4987, 0.9241, 0.8342], ["H", "2i", 0.0728, 0.8808, 0.7732], ["H", "2i", 0.075, 0.7276, 0.3132], ["H", "2i", 0.098, 0.0386, 0.791], ["H", "2i", 0.1154, 0.3579, 0.4175], ["H", "2i", 0.1161, 0.4176, 0.0325], ["H", "2i", 0.169, 0.092, 0.369], ["H", "2i", 0.2171, 0.2861, 0.7367], ["H", "2i", 0.225, 0.162, 0.6332], ["H", "2i", 0.2252, 0.7465, 0.083], ["H", "2i", 0.351, 0.168, 0.448], ["H", "2i", 0.3545, 0.867, 0.4342], ["H", "2i", 0.3899, 0.5107, 0.541], ["H", "2i", 0.3991, 0.8524, 0.8028], ["H", "2i", 0.4143, 0.5835, 0.1207], ["H", "2i", 0.4413, 0.5887, 0.83], ["H", "2i", 0.4687, 0.1279, 0.8176]]}}, "values": {"formation_energy_eV_per_atom": -0.387, "energy_above_hull_meV_per_atom": 154, "cohesive_energy_eV_per_atom": 4.78, "band_gap_eV": 2.72, "gap_is_direct": false, "least_direct_gap_eV": 2.75, "density_g_per_cm3": 1.65, "volume_Å3_per_atom": 8.95, "magnetic_order": "none", "covalent_groups_of_non_metals_per_formula_unit": {"C6H4NO2": 2, "C6H6N4": 2, "H2O": 6}, "dimensions_of_bonding": 0, "is_polar": false, "nearest_neighbours_Å": {"O–H": 0.97, "N–H": 1.04, "C–H": 1.07, "C–O": 1.26, "C–N": 1.33, "C–C": 1.37, "Zn–N": 2.11}, "neighbours": {"Zn": "4 N (2 at 2.11 and 2 at 2.17 Å) and 2 O at 2.18 Å [ZnN₄O₂ octahedron, angles 80 to 100°]", "C1": "3 C (2 at 1.39 and 1 at 1.50 Å)", "C2": "2 O at 1.26 Å (125° apart) and 1 C at 1.50 Å", "C3 and C4": "1 H at 1.08 Å and 2 C at 1.38 to 1.39 Å (C–C–C 119°)", "C5, C6, C7, C8, C11 and C12": "1 H at 1.07 to 1.09 Å, 1 N at 1.34 to 1.37 Å and 1 C at 1.37 to 1.39 Å (N–C–C 106 to 123°)", "C9 and C10": "2 N at 1.33 to 1.35 Å and 1 C at 1.43 Å", "O1": "2 H at 0.98 and 0.99 Å (107° apart) and 1 Zn at 2.18 Å", "O2 and O3": "1 C at 1.26 Å", "O4 and O5": "2 H at 0.97 to 0.99 Å (107 to 109° apart)", "N1 and N2": "2 C at 1.33 to 1.37 Å (105 to 106° apart) and 1 Zn at 2.11 to 2.17 Å", "N3": "2 C at 1.34 Å (118° apart)", "N4 and N5": "1 H at 1.04 to 1.05 Å and 2 C at 1.34 to 1.37 Å (C–N–C 107°)", "H1, H3 and H8": "1 O at 0.98 to 0.99 Å, facing 1 O at 1.68 to 1.74 Å (O–H···O 173 to 178°)", "H2, H4, H5, H9, H11, H12, H14 and H16": "1 C at 1.07 to 1.09 Å", "H6 and H7": "1 O at 0.97 to 0.98 Å, facing 1 O at 1.82 to 1.89 Å (O–H···O 166 to 170°)", "H10": "1 O at 0.99 Å, facing 1 N at 1.84 Å (O–H···N 161°)", "H13 and H15": "1 N at 1.04 to 1.05 Å, facing 1 O at 1.67 Å (N–H···O 171 to 173°)"}, "lowest_mixture_of_other_formulas": [{"formula": "NH4CH2O2N", "space_group": "Ibam", "share_of_atoms": 0.571, "formation_energy_eV_per_atom": -0.731, "structure_is_from": "the Materials Project"}, {"formula": "C", "share_of_atoms": 0.26}, {"formula": "NH3·H2O", "space_group": "Pbca", "share_of_atoms": 0.091, "formation_energy_eV_per_atom": -0.675}, {"formula": "NH3", "space_group": "P2_13", "share_of_atoms": 0.052, "formation_energy_eV_per_atom": -0.365, "structure_is_from": "the Materials Project"}, {"formula": "ZnO", "space_group": "P6_3mc", "share_of_atoms": 0.026, "formation_energy_eV_per_atom": -1.665, "structure_is_from": "the Materials Project"}], "energy_above_that_mixture_meV_per_atom": 154}, "measured": ["Measured at an unlisted temperature: a = 8.757 Å, b = 9.427 Å, c = 10.313 Å, α = 104.91°, β = 101.03° and γ = 107.87° (Inorganic Chemistry, 2004; COD 4311923). The relaxed volume is 8.0% smaller. In the measured cell, the relaxed fractional coordinates put every atom but H within 0.21 Å of its measured place, and every H within 0.37 Å. A measured place of H is often rough, above all where it was found with X-rays, which hardly see H and put it too near the atom that it is bonded to."], "notes_on_the_results": {"notes": ["DFT reaches this structure both by itself and after a learned potential has taken the relaxation's first steps. No distortion of lower symmetry was looked for, except any that an order of spins or orbitals brings, so the crystal may be unstable against one.", "Its volume ends 8% smaller than in the measured structure from which it began. The calculation leaves out thermal and zero-point expansion.", "The strongest bonds, judged by their lengths, form separate ZnC₁₂O₂N₈H₁₆, C₆H₄O₂N and H₂O groups, and the shortest contact between those is O–H at 1.67 Å. Between atoms other than H it is O–O at 2.68 Å.", "No moments survive from a start with parallel spins.", "The band gap is indirect, from the zone-boundary point k = (0.5, 0, 0) to a point near k = (−0.1, 0.32, 0.35). The least direct gap lies at a point near k = (−0.03, 0.15, 0.25). Here k is in the reciprocal axes of the conventional cell."]}, "run_times": {"relaxation_and_ground_state": ["The learned potential PET-MAD, first guess at the structure, which DFT may not use (77 atoms): 55 s on 4 vCPUs (AMD EPYC).", "r²SCAN+rVV10 single point, 2 runs (77 atoms, 18 k-points, spin-polarised): 31 to 34 s each on 16 vCPUs (Intel Xeon).", "r²SCAN+rVV10 relaxation, 4 runs (77 atoms): from 18 s (12 k-points, 8 steps) to 86 s (18 k-points, 14 steps) on 16 vCPUs, summing to 4.0 min.", "r²SCAN+rVV10 single point with band energies, 3 runs (77 atoms, 18 k-points): from 25 s (bands at 15 k-points) to 49 s (bands at 77 k-points) on 16 vCPUs (Intel Xeon), summing to 1.9 min.", "Together these used 1.9 vCPU-hours."]}}